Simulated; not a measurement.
{"formula": "MnS", "space_group": "F-43m", "property": "relaxed structure and ground state", "method": {"name": "revPBE+D3", "program": "dft", "in_general": "The crystal is relaxed with density functional theory in a plane-wave PAW code, using revPBE+D3, with spin. That is revPBE, a GGA functional, with the D3(BJ) correction for dispersion forces. DFT starts from a learned potential's guess (PET-MAD or PET-OMat) where that lies near the starting structure, and from the starting structure too where the guess goes far. A few collinear magnetic orders are tried wherever a moment survives, and the relaxation keeps the starting symmetry unless such an order lowers it. All this is at 0 K, for perfectly ordered crystals, without zero-point energy, spin–orbit coupling or a Hubbard U."}, "caution": "Some of these results are doubtful; see the notes after them.", "structure": {"cell": {"a": 5.347}, "sites": [["Mn", "4a", 0, 0, 0], ["S", "4c", 0.25, 0.25, 0.25]], "relaxed_in": "revPBE+D3", "starting_structure": "a measured one from the Crystallography Open Database", "before_relaxation": {"space_group": "F-43m", "cell": {"a": 5.6}, "sites": [["Mn", "4a", 0, 0, 0], ["S", "4c", 0.25, 0.25, 0.25]]}}, "values": {"volume_Å3_per_atom": 19.11, "density_g_per_cm3": 3.78, "formation_energy_eV_per_atom": -0.871, "band_gap_eV": 0.87, "least_direct_gap_eV": 1.17, "magnetic_order": "antiferromagnetic", "net_spin_moment_μB_per_formula_unit": 0.0, "largest_atomic_spin_moment_μB": 3.69}, "measured": ["Measured at an unlisted temperature: a = 5.600 Å (Wyckoff, Crystal Structures, volume 1, 1963; COD 9008854). The relaxed volume is 12.9% smaller."], "notes_on_the_results": {"notes": ["Relaxed MnS: space group F-43m, 2 atoms in the primitive cell, 19.11 Å³ per atom, 3.78 g/cm³", "Neighbours: Mn has 4 S at 2.32 Å [MnS₄ tetrahedron]. S has 4 Mn at 2.32 Å. The shortest Mn–Mn distance is 3.78 Å.", "Formation energy: −0.871 eV per atom, from antiferromagnetic γ-Mn (space group I4/mmm, not its usual form) and orthorhombic S₈ (space group Fddd).", "D3's coefficients for Mn aren't steady in this crystal. As its lengths go from 85% to 102%, their change moves D3's energy by 371 meV per atom, by the program s-dftd3. In our tests of HSE06+D3, crystals in which it moved by over 8 meV per atom typically came out 2% larger in volume than in r²SCAN+rVV10, and others 3% smaller. So this cell and its energy may be false.", "Magnetism: antiferromagnetic, with no net moment. Spins are opposed in 2/3 of the Mn–Mn pairs at 3.78 Å and in 1/3 at 5.35 Å. The moments within atomic spheres, whose radii are about 0.4 of each atom's shortest bond and so grow with it, are Mn ±3.69 μB.", "This is the lowest state found from six collinear starts. On the structure relaxed from parallel spins, rougher runs with fewer k-points give the states these energies in meV per Mn, by the share of Mn–Mn pairs that are opposed: this order (2/3 at 3.89 Å and 1/3 at 5.50 Å), −355; 2/3 at 3.89 Å and none at 5.50 Å, −348; 7/12 at 3.89 Å and half at 5.50 Å, −316; half at 3.89 Å and all at 5.50 Å, −271; parallel, 0. With each relaxed and with the full k-points, this state lies 404 meV per Mn below parallel spins. The list leaves out further states, from −192 up. In the list, the state at 0 is a metal.", "This order strains the crystal by up to 1.9%, which is averaged out in the structure above.", "Band gap (revPBE+D3): 0.87 eV, indirect. The least direct gap is 1.17 eV. That is in the zone of the magnetic cell, which is 4 times as large as the crystal's primitive cell and folds its bands."], "on_the_method": {"caveats": ["D3's coefficients for Mn aren't steady in this crystal. As its lengths go from 85% to 102%, their change moves D3's energy by 371 meV per atom, by the program s-dftd3. In our tests of HSE06+D3, crystals in which it moved by over 8 meV per atom typically came out 2% larger in volume than in r²SCAN+rVV10, and others 3% smaller. So this cell and its energy may be false.", "D3's coefficients change steeply with this crystal's size, which may have given it a false cell, energy, modulus or magnetic order."]}}, "run_times": {"this_calculation": ["revPBE+D3 single point, 10 runs (spin-polarised): from 3 s (2 atoms, 6×6×6 k-mesh) to 61 s (8 atoms, 432 k-points, light settings) on 4 vCPUs (Intel Xeon), summing to 3.9 min.", "revPBE+D3 single point (8 atoms, 432 k-points, spin-polarised, light settings): 43 s on 16 vCPUs (Intel Xeon).", "revPBE+D3 relaxation, 9 runs (spin-polarised): from 10 s (4 atoms, 108 k-points, 3 steps) to 95 s (8 atoms, 60 k-points, 8 steps) on 4 vCPUs (Intel Xeon), summing to 7.4 min.", "revPBE+D3 relaxation (8 atoms, 128 k-points, spin-polarised, 2 steps): 13 s on 16 vCPUs (Intel Xeon).", "revPBE+D3 single point with band energies, 3 runs (8 atoms, 256 k-points, spin-polarised): from 16 s (bands at 7 k-points) to 46 s (bands at 91 k-points) on 4 vCPUs (Intel Xeon), summing to 80 s.", "s-dftd3, D3 dispersion energies at several volumes (2 atoms): 1 s on 4 vCPUs (AMD EPYC).", "Together these used 66 vCPU-minutes."]}}